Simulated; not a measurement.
{"formula": "RuCuAl", "space_group": "Cmmm", "property": "Mössbauer parameters", "of": {"nucleus": "99Ru"}, "method": {"name": "r²SCAN", "program": "dft", "known_error": "In our tests its isomer shifts missed 11 measured ones by 0.06 mm/s on average, of a range of 1.9."}, "notes": ["The parameters are for atoms at rest. Velocities are for the γ ray of 89.4 keV. The coupling is eQVzz, for the excited level's tabulated quadrupole moment Q of +231 mb (Stone, IAEA, INDC(NDS)-0833, 2021).", "The isomer shift is against Ru metal, from the density at the nucleus by a straight line that is fitted to the measured shifts of 11 sites. Four of those are complex ions, which we calculated in salts of our own choice. We haven't compared this nucleus's calculated couplings with measured ones."], "structure": {"cell": {"a": 4, "b": 12.469, "c": 3.089}, "sites": [["Ru", "4i", 0, 0.3401, 0], ["Cu", "2a", 0, 0, 0], ["Cu", "2c", 0.5, 0, 0.5], ["Al", "4j", 0, 0.1707, 0.5]], "relaxed_in": "r²SCAN", "starting_structure": "a calculated one from the Alexandria database"}, "values": {"sites": {"Ru": {"isomer_shift_mm_per_s": -0.41, "quadrupole_coupling_mm_per_s": -0.19, "Vzz_1e21_V_per_m2": -2.49, "asymmetry": 0.49, "Vzz_axis": "along c"}}}, "ground_state": {"method": "r²SCAN", "program": "dft", "energy_above_hull_meV_per_atom": 90, "magnetic_order": "none"}, "notes_on_the_results": {"notes": ["By Löwdin's projections, Ru's d orbitals hold 7.66 electrons, and dxy + dx²−y² − (dxz + dyz)/2 − dz² is +0.03, with z along the axis of Vzz. These counts move charge from anions to cations, so they compare only between sites with like neighbours, and to about 0.03 electron. A positive imbalance makes Vzz more positive, but uneven p orbitals, which aren't counted, often outweigh it."]}, "run_times": {"this_property": ["r²SCAN single point with electric field gradients (6 atoms, 4,992 k-points): 15 s on 16 vCPUs (AMD EPYC).", "r²SCAN single point with electric field gradients (6 atoms, 2,496 k-points): 29 s on 4 vCPUs (AMD EPYC).", "r²SCAN single point (6 atoms, 1,056 k-points): 24 s on 4 vCPUs (Intel Xeon).", "Together these used 7.5 vCPU-minutes."]}}